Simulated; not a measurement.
{"formula": "CeRu4Sn6", "space_group": "I-42m", "property": "Mössbauer parameters", "of": {"nucleus": "99Ru"}, "method": {"name": "r²SCAN", "program": "dft", "known_error": "In our tests its isomer shifts missed 11 measured ones by 0.06 mm/s on average, of a range of 1.9."}, "notes": ["The parameters are for atoms at rest. Velocities are for the γ ray of 89.4 keV. The coupling is eQVzz, for the excited level's tabulated quadrupole moment Q of +231 mb (Stone, IAEA, INDC(NDS)-0833, 2021).", "The hyperfine field rests on the calculated magnetic order, leaves out its orbital and dipolar parts, which can be as large, and isn't given as a value. In our tests on two oxides, with parallel spins, it was 0.9 and 2.9 times the measured one.", "The isomer shift is against Ru metal, from the density at the nucleus by a straight line that is fitted to the measured shifts of 11 sites. Four of those are complex ions, which we calculated in salts of our own choice. We haven't compared this nucleus's calculated couplings with measured ones.", "Spin–orbit coupling is left out, which can move the gradients at and beside Ce and Sn. In our tests it moved some heavy elements' by next to nothing, and Bi's in Bi₂Se₃ by over half.", "The gradients are those of the magnetic state, whose order, uneven filling of the orbitals or slight distortion can give a site a gradient or an asymmetry that the structure's symmetry forbids.", "The remaining notes are on the crystal's structure and ground state.", "r²SCAN leaves the 4f electron of trivalent Ce at the Fermi level, which can make an insulator a metal. A partly filled 4f shell has several states in r²SCAN, and a calculation can end in one that is up to 0.1 eV per atom above the lowest.", "r²SCAN can give a metal moments that are too large, or that the real one lacks, and can choose the wrong order."], "values": {"sites": {"Ru": {"isomer_shift_mm_per_s": -0.49, "quadrupole_coupling_mm_per_s": 0.38, "Vzz_1e21_V_per_m2": 4.92, "asymmetry": 0.0, "Vzz_axis": "at 90° to its shortest bond (to Sn)", "contact_hyperfine_field_T": null}}}, "structure": {"cell": {"a": 6.892, "c": 9.803}, "sites": [["Ce", "2a", 0, 0, 0], ["Ru", "8i", 0.1747, 0.1747, 0.4223], ["Sn", "4c", 0, 0.5, 0], ["Sn", "8i", 0.1755, 0.1755, 0.7042]], "relaxed_in": "r²SCAN", "starting_structure": "a calculated one from the Materials Project"}, "ground_state": {"method": "r²SCAN", "program": "dft", "energy_above_hull_meV_per_atom": 0, "magnetic_order": "antiferromagnetic"}, "notes_on_the_results": {"notes": ["At Ru the calculation gives a contact hyperfine field of size 0.9 T.", "By Löwdin's projections, Ru's d orbitals hold 7.59 electrons, and dxy + dx²−y² − (dxz + dyz)/2 − dz² is −0.05, with z along the axis of Vzz. These counts move charge from anions to cations, so they compare only between sites with like neighbours, and to about 0.03 electron. A positive imbalance makes Vzz more positive, but uneven p orbitals, which aren't counted, often outweigh it."]}, "run_times": {"this_property": ["r²SCAN single point with electric field gradients, 2 runs (22 atoms, spin-polarised): 2.3 min (245 k-points) and 3.4 min (392 k-points) on 16 vCPUs (AMD EPYC).", "r²SCAN single point (22 atoms, 200 k-points, spin-polarised): 1.9 min on 16 vCPUs (AMD EPYC).", "Together these used 2.0 vCPU-hours."]}}